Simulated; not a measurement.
{"formula": "Ti", "space_group": "Cmcm", "property": "plasma frequency and Fermi velocity", "method": {"name": "r²SCAN", "program": "The DFT code and BoltzTraP2 26.3.1", "known_error": "In our tests on 28 metals, its plasma frequencies missed the measured ones by 13% in the median and were mostly too high, most of all in the magnets Fe and FeSn, at 1.7 and 2.6 times the measured."}, "notes": ["BoltzTraP2 interpolated the bands from 1224 irreducible k-points. The sums over the Fermi surface are at 300 K, without spin–orbit coupling. The plasma frequency is Drude's, unscreened. All electrons are taken to have one mean free path λ, which isn't calculated. Correlations that make electrons heavier are left out.", "These are the figures of the magnetic order that is given, and can change much with that order."], "caution": "The crystal's structure or ground state is in some doubt; see the notes after the results.", "values": {"plasma_frequency_eV": 3.12, "rms_fermi_velocity_1e5_m_per_s": 2.55, "resistivity_times_mean_free_path_1e-16_ohm_m2": 14.1, "lowest_plasma_frequency_eV": 2.94, "highest_plasma_frequency_eV": 3.25, "resistivity_times_mean_free_path_along_best_axis_1e-16_ohm_m2": 12.5, "resistivity_times_mean_free_path_along_worst_axis_1e-16_ohm_m2": 15.9, "spin_polarisation_of_current_percent": 21}, "measured": ["Measured on Ti (P63/mmc): plasma energy 2.52 eV (Drude fit by eye to infrared optical constants)."], "structure": {"cell": {"a": 2.811, "b": 10.767, "c": 4.56}, "sites": [["Ti", "4c", 0, 0.0631, 0.25], ["Ti", "4c", 0, 0.3178, 0.25]], "relaxed_in": "r²SCAN", "starting_structure": "a calculated one from the Alexandria database"}, "ground_state": {"method": "r²SCAN", "program": "dft", "energy_above_hull_meV_per_atom": 29, "magnetic_order": "ferrimagnetic"}, "notes_on_the_results": {"notes": ["The plasma frequency is 3.25 eV along a, 3.17 along c and 2.94 along b, with a root mean square of 3.12.", "The resistivity times λ is 12.5 × 10⁻¹⁶ Ω m² along c, 14.2 along a and 15.9 along b, with a harmonic mean of 14.1.", "The mean plasma frequency is 1.96 eV for the spin of the positive moments and 2.43 eV for the spin of the negative moments, which add in squares. In these sums the two spins have 0.40 and 0.59 states per eV and atom, with root-mean-square velocities of 2.51 and 2.57 × 10⁵ m/s. With one relaxation time, the current's spin polarisation is 21%, in favour of the spin of the negative moments.", "The remaining notes are on the crystal's structure and ground state.", "The crystal lies 29 meV per atom above another structure of this formula, one from the Materials Project in space group P6/mmm.", "DFT often gives a metal weak moments that the real one lacks, so this one's may not be real."]}, "run_times": {"this_property": ["r²SCAN single point with band energies, 5 runs (4 atoms, 3,072 k-points, spin-polarised): from 15 s (bands at 201 k-points) to 23 s (bands at 1,224 k-points) on 16 vCPUs (AMD EPYC), summing to 1.7 min.", "BoltzTraP2, band interpolation and Boltzmann transport, 3 runs (4 atoms, 14 bands): from 6 s (201 irreducible k-points) to 12 s (1,224 irreducible k-points) on 4 vCPUs (AMD EPYC), summing to 26 s.", "Together these used 29 vCPU-minutes."]}}